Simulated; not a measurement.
{"subject": "Diffusion of Cu along the coincidence interface of Mo(110) with β-Si3N4(0001)", "series": ["Solutes and the host's own atoms diffusing along the coincidence interface of Mo(110) with β-Si3N4(0001), in which the moving element changes", "Diffusion of Cu along interfaces of Mo (bcc), in which the liner or cap changes"], "method": "Plane-wave PAW r²SCAN, at a cutoff of 510 eV, with no spin–orbit coupling, zero-point energy, tunnelling or entropy. The periodic cell has 202 sites and one defect, 7.7 Å from its images. Its size is fixed, as are the atoms at its second interface, 13.0 Å away through the Mo and 12.1 Å on the other side. The perfect crystal's cell has 128 sites, and meshes that are about as dense. A learned potential proposed the defect's forms and the hops between them, some of several atoms at once, from 4.5 Å into the Mo, where heights are negative, to 1.0 Å beyond the interface. The guest wasn't tried on the sites of the Si3N4 or inside that, where it may lie lower. An optimiser of ours then relaxed on r²SCAN's forces the forms that might be lowest, and the forms and saddles of the lowest routes, aiming at 0.03 eV/Å, on 3 k-points and with a Gaussian smearing of 0.25 eV. Those runs had no spin. It passed by those of the host's hops that the potential, corrected by the case's DFT results, put about 0.3 eV or more under their route's top. Hops in which atoms pass from site to site in a ring round the cell were left out. Each relaxed hop was traced from end to end, in steps that move no atom by more than about 1 Å, so a short one may have no points but its ends and its top. No frequencies were calculated. Each energy is a single point on 24 k-points, with a search for lower electronic states, extrapolated from a smearing of 0.15 eV. There the program solves a few k-points and interpolates to the rest, and the search's trials take a coarser mesh. The other methods are such single points on r²SCAN's deciding structures, on 24 k-points, scaled to their own volume of Mo: PBEsol (480 eV, lengths × 0.9932) and RPBE (480 eV, lengths × 1.008). Lengths, charges and moments are r²SCAN's. A route is a chain of hops that carries Cu on without end, at least partly along the named direction, and its migration barrier is its highest point over that defect's lowest form. A guest and its vacancy or extra atom travel together, within about half the cell's width, so routes on which they part are left out. Each activation energy counts from the lowest state in its own cell, so where the interface binds the mover it can have a higher one than the crystal and still carry more. An activation energy adds the cost of forming that defect from the lowest state of Cu in the same cell, with the host's atoms taken from or given to the perfect crystal.", "known_errors": "In random cases without a gap, a second search, twice as hard and on another potential, changed the easiest direction's value by 0.03 eV on average (2% of the mean value), and by over 0.1 eV in 4 of 32, and the other direction's by 0.02 eV on average (1% of the mean value), and by over 0.1 eV in 3 of 32. In tests, mostly of metals' grain boundaries, a new search in a cell of about twice the area changed the easiest direction's value by 0.15 eV on average (8% of the mean value), and by over 0.1 eV in 7 of 12, and the other direction's by 0.13 eV on average (6% of the mean value), and by over 0.1 eV in 3 of 11. One ordered boundary or interface at 0 K isn't a real one, which is more disordered and has many routes.", "lab_check": "This sort missed its lab check, of activation energies along wires' interfaces. Differences between liners or caps were off by 0.39 eV, or 128% of their measured size. Real liners and caps are often amorphous, and ours are crystals.", "clean_interface": {"method": "r²SCAN", "surface_cells_of_wire_and_partner": [15, 2], "angle_between_their_shortest_lattice_vectors_deg": 19.5, "wire_strain_percent": 0, "partner_principal_strains_percent": [3.6, 1.5], "wire_thickness_A": 13.0, "partner_thickness_A": 12.1, "wire_atoms_in_a_full_layer": 15, "wire_atoms_added_at_the_interface": 0, "wires_outer_layers": [{"atoms": 15, "spacing_from_the_partners_first_layer_A": 1.93}], "pairs_across_the_interface": {"Mo-N": {"shortest_A": 2.11, "within_2.7_A": {"pairs_per_nm2": 15.2, "mean_A": 2.3}}, "Mo-Si": {"shortest_A": 2.39, "within_3.18_A": {"pairs_per_nm2": 18.0, "mean_A": 2.68}}}, "work_of_parting_one_layer_within_the_wire_J_m2": 5.85, "found_by": "learned potentials' searches over translations and the number of the wire's atoms, with the lowest forms relaxed in r²SCAN. The orientation and termination were chosen, and the interface was kept sharp."}, "in_the_perfect_crystal": [{"defect": "Cu on a site", "searched": {"PET-MAD": {"starts": 5, "forms": 1}, "r²SCAN": {"forms": 1}}, "forms": [{"form": "A", "Cu": {"neighbours_A": {"Mo": [2.74, 2.74, 2.75, 2.75, 2.75, 2.75, 2.75, 2.75, 3.1, 3.1, 3.1, 3.1, 3.1, 3.1]}, "next_atom_beyond_those_A": 4.45, "Voronoi_volume_A3": 15.7, "from_the_nearest_Mo_site_A": 0.0, "Bader_charge_e": -0.35}, "over_the_lowest_form_eV": {"r²SCAN": 0.0}}], "lowest_form_over_the_lowest_state_of_Cu_here_eV": {"r²SCAN": 0.0, "PBEsol": 0.0, "RPBE": 0.0}}, {"defect": "Cu in place of Mo, with one Mo vacancy", "searched": {"PET-MAD": {"starts": 25, "forms": 7, "paths": 16}, "r²SCAN": {"forms": 2, "paths": 2, "further_tops_looked_at": 1}}, "forms": [{"form": "A", "Cu": {"neighbours_A": {"Mo": [2.71, 2.71, 2.71, 2.76, 2.76, 2.76, 2.85, 3.02, 3.02, 3.02, 3.17, 3.17, 3.17]}, "next_atom_beyond_those_A": 4.34, "Voronoi_volume_A3": 17.2, "from_the_nearest_Mo_site_A": 0.11, "Bader_charge_e": -0.36}, "emptiest_Mo_site_before_it_was_emptied": {"neighbours_A": {"Mo": [2.73, 2.73, 2.73, 2.73, 2.73, 2.73, 2.73, 2.73, 3.15, 3.15, 3.15, 3.15, 3.15, 3.15]}, "next_atom_beyond_those_A": 4.46, "Voronoi_volume_A3": 15.6}, "nearest_atom_to_that_site_now_A": 2.61, "Cu_to_that_A": 2.61, "over_the_lowest_form_eV": {"r²SCAN": 0.0}}, {"form": "B", "Cu": {"neighbours_A": {"Mo": [2.73, 2.73, 2.73, 2.73, 2.74, 2.74, 2.74, 2.75, 3.09, 3.09, 3.09, 3.09, 3.11]}, "next_atom_beyond_those_A": 4.43, "Voronoi_volume_A3": 15.9, "from_the_nearest_Mo_site_A": 0.0, "Bader_charge_e": -0.45}, "emptiest_Mo_site_before_it_was_emptied": {"neighbours_A": {"Mo": [2.73, 2.73, 2.73, 2.73, 2.73, 2.73, 2.73, 2.73, 3.15, 3.15, 3.15, 3.15, 3.15, 3.15]}, "next_atom_beyond_those_A": 4.46, "Voronoi_volume_A3": 15.6}, "nearest_atom_to_that_site_now_A": 2.71, "Cu_to_that_A": 3.15, "over_the_lowest_form_eV": {"r²SCAN": 0.34}}], "lowest_form_over_the_lowest_state_of_Cu_here_eV": {"r²SCAN": 2.88, "PBEsol": 2.83, "RPBE": 2.6}, "main_hops": [{"hop": 1, "between_forms": ["A", "A"], "atoms_that_move_A": [["Cu", 2.5]], "Cu_at_the_top": {"neighbours_A": {"Mo": [2.63, 2.63, 2.63, 2.63, 2.63, 2.63]}, "next_atom_beyond_those_A": 3.38, "Voronoi_volume_A3": 19.0, "Bader_charge_e": -0.27}, "top_over_its_two_ends_eV": {"r²SCAN": [0.58, 0.58]}, "top_over_the_lowest_form_eV": {"r²SCAN": 0.58}}, {"hop": 2, "between_forms": ["A", "B"], "atoms_that_move_A": [["Mo", 2.65]], "Mo_at_the_top": {"neighbours_A": {"Mo": [2.6, 2.61, 2.71, 2.71, 2.71], "Cu": [2.65]}, "next_atom_beyond_those_A": 3.18, "Voronoi_volume_A3": 19.1, "Bader_charge_e": 0.17}, "top_over_its_two_ends_eV": {"r²SCAN": [1.35, 1.01]}, "top_over_the_lowest_form_eV": {"r²SCAN": 1.35}}], "lowest_route_in_any_direction": {"hops_in_a_repeat": 5, "repeat_A": 2.74, "highest_hop": 2, "migration_barrier_eV": {"r²SCAN": 1.35, "PBEsol": 1.23, "RPBE": 1.21}}}, {"defect": "Cu as an interstitial, or on a site beside an interstitial Mo atom", "searched": {"PET-MAD": {"starts": 68, "forms": 6, "paths": 140}, "r²SCAN": {"forms": 2, "paths": 14, "further_tops_looked_at": 5}}, "forms": [{"form": "A", "Cu": {"neighbours_A": {"Mo": [2.21, 2.22, 2.22, 2.22, 2.8, 2.82, 2.82, 2.83]}, "next_atom_beyond_those_A": 3.63, "Voronoi_volume_A3": 12.6, "from_the_nearest_Mo_site_A": 1.75, "Bader_charge_e": -0.69}, "over_the_lowest_form_eV": {"r²SCAN": 0.0}}], "lowest_form_over_the_lowest_state_of_Cu_here_eV": {"r²SCAN": 5.48, "PBEsol": 5.53, "RPBE": 5.32}, "main_hops": [{"hop": 1, "between_forms": ["A", "A"], "atoms_that_move_A": [["Cu", 2.75]], "Cu_at_the_top": {"neighbours_A": {"Mo": [2.18, 2.18, 2.24, 2.44, 2.45]}, "next_atom_beyond_those_A": 2.82, "Voronoi_volume_A3": 12.8, "Bader_charge_e": -0.7}, "top_over_its_two_ends_eV": {"r²SCAN": [0.12, 0.12]}, "top_over_the_lowest_form_eV": {"r²SCAN": 0.12}}], "lowest_route_in_any_direction": {"hops_in_a_repeat": 2, "repeat_A": 2.74, "highest_hop": 1, "migration_barrier_eV": {"r²SCAN": 0.12, "PBEsol": 0.12, "RPBE": 0.11}}}], "at_the_interface": [{"defect": "Cu on a site", "searched": {"PET-MAD": {"starts": 46, "forms": 31}, "r²SCAN": {"forms": 2}}, "forms": [{"form": "A", "Cu": {"height_A": -1.11, "neighbours_A": {"Si": [2.31], "Mo": [2.6, 2.64, 2.67, 2.74, 2.74, 2.82, 2.94, 3.05]}, "next_atom_beyond_those_A": 3.09, "Voronoi_volume_A3": 15.2, "from_the_nearest_Mo_site_A": 0.12, "Bader_charge_e": -0.53}, "over_the_lowest_form_eV": {"r²SCAN": 0.0}}], "lowest_form_over_the_lowest_state_of_Cu_here_eV": {"r²SCAN": 0.0, "PBEsol": 0.0, "RPBE": 0.0}}, {"defect": "Cu in place of Mo, with one Mo vacancy", "not_calculated": "The learned potential put this defect's forms, and any routes that it found, over 1 eV above another's."}, {"defect": "Cu as an interstitial, or on a site beside an interstitial Mo atom", "searched": {"PET-MAD": {"starts": 312, "paths": 348}, "r²SCAN": {"paths": 8, "further_tops_looked_at": 2}}, "main_hops": [{"hop": 1, "between_forms": ["one that isn't listed", "one that isn't listed"], "atoms_that_move_A": [["Cu", 3.34]], "Cu_at_the_top": {"height_A": 0.4, "neighbours_A": {"N": [1.81]}, "next_atom_beyond_those_A": 2.23, "Voronoi_volume_A3": 13.2, "Bader_charge_e": -0.13}}, {"hop": 2, "between_forms": ["A", "B"], "atoms_that_move_A": [["Cu", 4.24], ["Si", 1.26]], "Cu_at_the_top": {"height_A": 0.59, "neighbours_A": {"Si": [2.23, 2.3], "N": [2.24, 2.31, 2.35], "Mo": [2.28]}, "next_atom_beyond_those_A": 2.65, "Voronoi_volume_A3": 13.0, "Bader_charge_e": 0.09}}], "lowest_route_along_[-111]": {"hops_in_a_repeat": 8, "repeat_A": {"[-111]": 13.64, "[1-12]": 7.72}, "highest_hop": 2}, "lowest_route_along_[1-12]": {"hops_in_a_repeat": 8, "repeat_A": {"[-111]": 13.64, "[1-12]": 7.72}, "highest_hop": 2}}], "result": {"in the perfect crystal": {"carried_in_r²SCAN_by": "Cu in place of Mo, with one Mo vacancy", "activation_energy_eV": {"r²SCAN": 4.23, "PBEsol": 4.06, "RPBE": 3.81}}, "along [-111]": {"carried_in_r²SCAN_by": "Cu as an interstitial, or on a site beside an interstitial Mo atom", "activation_energy_eV": {"r²SCAN": 3.19, "PBEsol": 3.23, "RPBE": 3.08}}, "along [1-12]": {"carried_in_r²SCAN_by": "Cu as an interstitial, or on a site beside an interstitial Mo atom", "activation_energy_eV": {"r²SCAN": 3.19, "PBEsol": 3.23, "RPBE": 3.08}}, "segregation_energy_eV_negative_if_bound": {"r²SCAN": -1.29, "PBEsol": -1.22, "RPBE": -1.15}, "easiest_top_over_the_lowest_state_in_the_perfect_crystal_eV": {"r²SCAN": 1.9, "PBEsol": 2.0, "RPBE": 1.93}, "easiest_direction_less_the_perfect_crystal_eV": {"r²SCAN": -1.04, "PBEsol": -0.83, "RPBE": -0.73}, "agreement": "The methods agree on the sign. In r²SCAN, PBEsol and RPBE the activation energy is lower along the interface. They span 0.31 eV, or 30% of the largest.", "with_the_segregation_energy_counted": {"about": "That difference plus the segregation energy is the change in the activation energy of the flux of Cu, while it's dilute and in equilibrium with the perfect crystal. A strongly bound one soon fills its sites, and then gains less.", "easiest_direction_less_the_perfect_crystal_eV": {"r²SCAN": -2.33, "PBEsol": -2.06, "RPBE": -1.88}, "agreement": "The methods agree on the sign. In r²SCAN, PBEsol and RPBE that flux has a lower activation energy along the interface. They span 0.45 eV, or 19% of the largest."}, "log10_rates": {"about": "The common logarithm of (kT/h) exp(−E/kT), per second, with that activation energy as E. The prefactor is assumed, and entropies and correlation are left out, so it may be off by a few powers of ten.", "at_100_C": {"easiest direction": {"r²SCAN": -30.2, "PBEsol": -30.7, "RPBE": -28.7, "spread": 2.0}, "perfect crystal": {"r²SCAN": -44.2, "PBEsol": -41.9, "RPBE": -38.6, "spread": 5.6}}, "at_400_C": {"easiest direction": {"r²SCAN": -10.7, "PBEsol": -11.0, "RPBE": -9.9, "spread": 1.1}, "perfect crystal": {"r²SCAN": -18.5, "PBEsol": -17.2, "RPBE": -15.4, "spread": 3.1}}}}, "structures": {"of": "Cu as an interstitial, or on a site beside an interstitial Mo atom, at the interface, relaxed in r²SCAN", "cell_A": [[0.0, 7.7175, 0.0], [-13.6428, 0.0, 0.0], [-1.589, -1.1952, 25.0863]], "interface_at_z_A": 12.54, "symbols": "Si Si Si N N N N Si Si Si N N N N Si Si Si N N N N Si Si Si N N N N Mo Mo Mo Mo Mo Mo Mo Mo Mo Mo Mo Mo Mo Mo Mo Si Si Si N N N N Si Si Si N N N N Si Si Si N N N N Si Si Si N N N N Si Si Si N N N N Si Si Si N N N N Si Si Si N N N N Si Si Si N N N N Si Si Si N N N N Si Si Si N N N N Si Si Si N N N N Si Si Si N N N N Mo Mo Mo Mo Mo Mo Mo Mo Mo Mo Mo Mo Mo Mo Mo Mo Mo Mo Mo Mo Mo Mo Mo Mo Mo Mo Mo Mo Mo Mo Mo Mo Mo Mo Mo Mo Mo Mo Mo Mo Mo Mo Mo Mo Mo Mo Mo Mo Mo Mo Mo Mo Mo Mo Mo Mo Mo Mo Mo Mo Mo Mo Mo Mo Mo Mo Mo Mo Mo Mo Mo Mo Mo Mo Mo Cu", "lowest_form_A": [[9.63, -4.1, 22.18], [-1.19, -5.26, 22.12], [12.06, -2.25, 22.22], [11.38, -3.87, 22.22], [2.11, -6.22, 22.03], [4.59, -2.75, 22.1], [0.18, -2.31, 22.12], [2.8, -7.81, 22.19], [5.65, -1.38, 22.23], [5.24, -6.07, 22.21], [4.56, -7.69, 22.33], [8.88, -2.52, 22.06], [11.42, -6.69, 22.07], [7.01, -6.26, 22.09], [4.11, -3.5, 23.59], [1.15, -2.23, 23.54], [1.59, -5.35, 23.43], [2.31, -3.69, 23.6], [11.53, -1.48, 23.74], [9.19, -5.05, 23.57], [-0.11, -5.2, 23.43], [10.86, -7.47, 23.51], [8.02, -6.38, 23.5], [8.47, -1.66, 23.51], [9.13, -7.75, 23.43], [4.64, -5.18, 23.58], [2.15, -8.51, 23.64], [6.74, -1.38, 23.62], [0.75, -1.39, 0.42], [13.55, -6.65, 0.54], [12.49, -4.07, 0.39], [3.42, -1.67, 0.67], [2.6, -6.6, 0.42], [1.51, -4.14, 0.4], [6.21, -1.46, 0.73], [5.22, -6.84, 0.3], [4.5, -4.03, 0.4], [8.9, -1.39, 0.49], [7.96, -6.63, 0.38], [7.21, -4.07, 0.36], [11.67, -1.36, 0.4], [10.69, -6.55, 0.6], [9.84, -3.82, 0.47], [9.53, -4.2, 13.5], [-0.68, -4.33, 13.57], [12.4, -1.51, 13.53], [11.27, -4.06, 13.35], [2.0, -6.07, 13.14], [4.32, -2.56, 13.6], [-0.02, -2.72, 13.83], [3.14, -8.81, 13.56], [5.79, -1.38, 13.52], [5.08, -6.14, 13.56], [4.56, -7.8, 13.65], [9.0, -2.53, 13.51], [11.2, -7.01, 13.14], [6.84, -6.37, 13.45], [4.01, -3.65, 14.95], [1.19, -2.54, 15.06], [1.66, -5.5, 14.79], [2.27, -3.88, 14.9], [11.56, -1.3, 15.01], [9.03, -4.96, 14.97], [-0.15, -5.33, 14.93], [10.75, -7.47, 14.82], [7.92, -6.32, 14.83], [8.41, -1.64, 14.88], [9.01, -7.71, 14.76], [4.71, -5.24, 15.0], [2.26, -1.17, 15.05], [6.66, -1.52, 15.0], [9.6, -4.07, 16.36], [12.41, -5.29, 16.33], [12.07, -2.24, 16.39], [11.37, -3.86, 16.28], [2.06, -6.34, 16.29], [4.54, -2.84, 16.4], [0.19, -2.43, 16.47], [2.8, -7.94, 16.4], [5.62, -1.44, 16.41], [5.25, -6.12, 16.41], [4.56, -7.74, 16.39], [8.89, -2.45, 16.36], [11.31, -6.64, 16.28], [7.01, -6.29, 16.35], [4.02, -3.66, 17.83], [1.21, -2.42, 17.87], [1.54, -5.47, 17.74], [2.25, -3.85, 17.8], [11.58, -1.39, 17.83], [9.1, -4.89, 17.81], [-0.24, -5.33, 17.76], [10.83, -7.52, 17.75], [8.02, -6.29, 17.77], [8.37, -1.61, 17.79], [9.07, -7.71, 17.74], [4.77, -5.26, 17.85], [2.28, -1.01, 17.86], [6.6, -1.45, 17.85], [9.61, -4.05, 19.25], [12.42, -5.28, 19.21], [12.08, -2.24, 19.28], [11.38, -3.86, 19.23], [2.04, -6.28, 19.2], [4.54, -2.82, 19.26], [0.21, -2.38, 19.29], [2.8, -7.87, 19.29], [5.61, -1.41, 19.3], [5.28, -6.09, 19.29], [4.56, -7.7, 19.32], [8.85, -2.46, 19.23], [11.36, -6.69, 19.2], [7.04, -6.26, 19.23], [4.04, -3.63, 20.71], [1.22, -2.37, 20.71], [1.54, -5.4, 20.62], [2.26, -3.79, 20.71], [11.57, -1.42, 20.73], [9.12, -4.91, 20.69], [-0.22, -5.27, 20.64], [10.84, -7.53, 20.65], [8.04, -6.29, 20.66], [8.36, -1.62, 20.67], [9.08, -7.72, 20.68], [4.78, -5.24, 20.73], [2.28, -8.68, 20.74], [6.61, -1.41, 20.73], [13.47, -2.74, 2.6], [12.57, -0.18, 2.67], [11.67, -5.27, 2.66], [2.56, -2.81, 2.68], [1.66, -0.2, 2.64], [0.74, -5.32, 2.7], [5.33, -2.79, 2.74], [4.39, -0.17, 2.68], [3.48, -5.36, 2.58], [8.04, -2.75, 2.72], [7.14, -7.82, 2.72], [6.23, -5.32, 2.6], [10.76, -2.7, 2.68], [9.83, -0.16, 2.68], [8.94, -5.28, 2.67], [12.57, -4.02, 4.9], [11.67, -1.45, 4.91], [10.76, -6.6, 4.91], [1.64, -4.05, 4.89], [0.75, -1.46, 4.89], [-0.16, -6.6, 4.89], [4.39, -4.05, 4.89], [3.46, -1.46, 4.9], [2.57, -6.61, 4.89], [7.12, -4.04, 4.91], [6.2, -1.46, 4.92], [5.28, -6.6, 4.88], [9.86, -4.02, 4.91], [8.93, -1.46, 4.91], [8.03, -6.59, 4.89], [11.66, -5.3, 7.14], [10.76, -2.72, 7.15], [9.85, -7.88, 7.13], [0.75, -5.31, 7.13], [-0.16, -2.73, 7.14], [12.57, -7.88, 7.13], [3.47, -5.32, 7.1], [2.56, -2.75, 7.12], [1.65, -7.88, 7.13], [6.22, -5.3, 7.11], [5.28, -2.74, 7.12], [4.39, -7.88, 7.12], [8.95, -5.3, 7.12], [8.04, -2.73, 7.14], [7.12, -7.88, 7.14], [10.73, -6.62, 9.36], [9.85, -4.0, 9.39], [8.91, -1.46, 9.42], [-0.17, -6.58, 9.39], [12.55, -4.0, 9.37], [11.64, -1.45, 9.39], [2.55, -6.58, 9.37], [1.68, -4.04, 9.34], [0.76, -1.45, 9.34], [5.31, -6.57, 9.31], [4.39, -4.03, 9.31], [3.46, -1.46, 9.34], [8.01, -6.64, 9.3], [7.1, -4.0, 9.3], [6.21, -1.47, 9.35], [9.84, -7.76, 11.7], [8.87, -5.27, 11.36], [7.96, -2.66, 11.68], [12.57, -7.88, 11.53], [11.55, -5.4, 11.71], [10.78, -2.69, 11.67], [1.67, -7.83, 11.7], [0.71, -5.28, 11.57], [0.01, -2.72, 11.48], [4.46, -7.84, 11.39], [3.43, -5.34, 11.59], [2.64, -2.7, 11.5], [7.17, -7.78, 11.62], [6.23, -5.27, 11.51], [5.31, -2.84, 11.53], [-0.13, -7.03, 13.65]], "top_of_the_easiest_route_A": [[9.63, -4.1, 22.18], [-1.19, -5.26, 22.12], [12.06, -2.25, 22.22], [11.38, -3.87, 22.22], [2.11, -6.22, 22.03], [4.59, -2.75, 22.1], [0.18, -2.31, 22.12], [2.8, -7.81, 22.19], [5.65, -1.38, 22.23], [5.24, -6.07, 22.21], [4.56, -7.69, 22.33], [8.88, -2.52, 22.06], [11.42, -6.69, 22.07], [7.01, -6.26, 22.09], [4.11, -3.5, 23.59], [1.15, -2.23, 23.54], [1.59, -5.35, 23.43], [2.31, -3.69, 23.6], [11.53, -1.48, 23.74], [9.19, -5.05, 23.57], [-0.11, -5.2, 23.43], [10.86, -7.47, 23.51], [8.02, -6.38, 23.5], [8.47, -1.66, 23.51], [9.13, -7.75, 23.43], [4.64, -5.18, 23.58], [2.15, -8.51, 23.64], [6.74, -1.38, 23.62], [0.75, -1.39, 0.42], [13.55, -6.65, 0.54], [12.49, -4.07, 0.39], [3.42, -1.67, 0.67], [2.6, -6.6, 0.42], [1.51, -4.14, 0.4], [6.21, -1.46, 0.73], [5.22, -6.84, 0.3], [4.5, -4.03, 0.4], [8.9, -1.39, 0.49], [7.96, -6.63, 0.38], [7.21, -4.07, 0.36], [11.67, -1.36, 0.4], [10.69, -6.55, 0.6], [9.84, -3.82, 0.47], [9.53, -4.21, 13.5], [-0.65, -4.36, 13.6], [12.29, -1.6, 13.48], [11.28, -4.11, 13.37], [2.15, -6.1, 13.45], [4.69, -2.76, 13.59], [-0.05, -2.7, 13.88], [2.67, -7.78, 13.57], [5.65, -1.32, 13.59], [5.11, -6.1, 13.58], [4.44, -7.73, 13.66], [8.98, -2.53, 13.5], [11.3, -7.08, 13.13], [6.84, -6.39, 13.45], [4.08, -3.59, 14.94], [1.13, -2.42, 15.18], [1.63, -5.37, 14.93], [2.29, -3.72, 14.92], [11.59, -1.27, 15.01], [9.02, -4.94, 14.98], [-0.12, -5.21, 15.02], [10.81, -7.45, 14.81], [7.93, -6.31, 14.83], [8.4, -1.6, 14.86], [9.05, -7.68, 14.71], [4.72, -5.21, 15.02], [2.1, -0.93, 15.05], [6.66, -1.38, 15.01], [9.59, -4.04, 16.36], [12.42, -5.24, 16.35], [12.04, -2.21, 16.41], [11.35, -3.83, 16.3], [2.09, -6.23, 16.38], [4.55, -2.78, 16.41], [0.16, -2.38, 16.56], [2.78, -7.85, 16.45], [5.62, -1.38, 16.42], [5.26, -6.08, 16.42], [4.54, -7.69, 16.41], [8.87, -2.42, 16.34], [11.32, -6.62, 16.29], [7.01, -6.27, 16.35], [4.02, -3.62, 17.84], [1.2, -2.38, 17.93], [1.53, -5.4, 17.8], [2.25, -3.79, 17.83], [11.56, -1.36, 17.84], [9.09, -4.86, 17.81], [-0.24, -5.28, 17.8], [10.82, -7.48, 17.75], [8.02, -6.27, 17.77], [8.36, -1.58, 17.79], [9.07, -7.68, 17.74], [4.78, -5.22, 17.86], [2.27, -0.97, 17.88], [6.6, -1.4, 17.86], [9.6, -4.04, 19.26], [12.41, -5.26, 19.23], [12.06, -2.22, 19.29], [11.37, -3.84, 19.25], [2.04, -6.25, 19.23], [4.54, -2.79, 19.27], [0.2, -2.35, 19.33], [2.8, -7.84, 19.31], [5.61, -1.38, 19.31], [5.28, -6.06, 19.3], [4.56, -7.67, 19.33], [8.85, -2.44, 19.23], [11.35, -6.67, 19.21], [7.04, -6.24, 19.23], [4.04, -3.62, 20.71], [1.22, -2.35, 20.73], [1.54, -5.38, 20.64], [2.26, -3.77, 20.73], [11.56, -1.4, 20.74], [9.12, -4.9, 20.69], [-0.22, -5.26, 20.65], [10.84, -7.52, 20.65], [8.03, -6.28, 20.66], [8.36, -1.61, 20.67], [9.08, -7.71, 20.68], [4.78, -5.22, 20.73], [2.29, -8.67, 20.75], [6.61, -1.4, 20.74], [13.47, -2.76, 2.59], [12.56, -0.2, 2.66], [11.66, -5.29, 2.65], [2.56, -2.83, 2.67], [1.66, -0.22, 2.63], [0.73, -5.34, 2.68], [5.34, -2.82, 2.73], [4.39, -0.19, 2.67], [3.49, -5.38, 2.56], [8.05, -2.77, 2.71], [7.15, -7.84, 2.71], [6.23, -5.34, 2.59], [10.76, -2.72, 2.67], [9.83, -0.18, 2.67], [8.94, -5.3, 2.66], [12.56, -4.05, 4.88], [11.66, -1.48, 4.89], [10.75, -6.63, 4.9], [1.65, -4.09, 4.86], [0.74, -1.5, 4.86], [-0.17, -6.63, 4.87], [4.39, -4.09, 4.86], [3.48, -1.5, 4.86], [2.57, -6.66, 4.86], [7.14, -4.08, 4.89], [6.22, -1.49, 4.89], [5.3, -6.64, 4.86], [9.86, -4.05, 4.9], [8.93, -1.49, 4.9], [8.04, -6.63, 4.87], [11.65, -5.35, 7.12], [10.75, -2.77, 7.14], [9.85, -7.93, 7.13], [0.72, -5.38, 7.07], [-0.18, -2.8, 7.1], [12.55, -7.93, 7.11], [3.48, -5.39, 7.05], [2.56, -2.8, 7.05], [1.64, -7.94, 7.06], [6.24, -5.37, 7.08], [5.32, -2.81, 7.06], [4.4, -7.94, 7.07], [8.95, -5.35, 7.12], [8.05, -2.78, 7.13], [7.13, -7.94, 7.13], [10.73, -6.67, 9.37], [9.84, -4.07, 9.39], [8.9, -1.52, 9.43], [-0.21, -6.62, 9.33], [12.54, -4.07, 9.37], [11.62, -1.49, 9.4], [2.56, -6.67, 9.26], [1.66, -4.16, 9.23], [0.72, -1.53, 9.26], [5.31, -6.67, 9.31], [4.46, -4.14, 9.21], [3.52, -1.54, 9.19], [8.01, -6.71, 9.31], [7.11, -4.06, 9.29], [6.21, -1.54, 9.33], [9.83, -7.81, 11.77], [8.88, -5.33, 11.38], [7.96, -2.7, 11.63], [12.6, -7.94, 11.52], [11.58, -5.48, 11.73], [10.78, -2.75, 11.67], [1.62, -8.02, 11.34], [0.75, -5.42, 11.6], [-0.02, -2.83, 11.43], [4.37, -7.96, 11.39], [3.42, -5.45, 11.54], [2.71, -2.98, 11.1], [7.13, -7.85, 11.63], [6.21, -5.34, 11.47], [5.28, -2.91, 11.59], [2.01, -9.93, 13.14]]}, "run_times": ["search for forms and paths on the learned potential PET-MAD, 33 runs (127 to 203 atoms): 2 to 1,375 s each on 8 vCPUs (AMD EPYC, Intel Xeon).", "search for forms and paths on the learned potential PET-MAD, 2 runs (201 to 203 atoms): 5,095 to 9,901 s each on 16 vCPUs (AMD EPYC).", "force constants on the learned potential PET-MAD, from which DFT's optimiser starts, 8 runs (202 to 203 atoms): 53 to 316 s each on 8 vCPUs (AMD EPYC, Intel Xeon).", "r²SCAN relaxations of forms, paths and saddles in the DFT code, 10 runs (202 to 203 atoms): 22 to 291 s each on one H100.", "r²SCAN single point, with a search for lower electronic states, in the DFT code, 12 runs (127 to 203 atoms): 36 to 54 s each on one H100.", "PBEsol stresses of the perfect crystal, for its lattice, in the DFT code (1 atoms): 5 s on 16 vCPUs (AMD EPYC).", "PBEsol single point, with a search for lower electronic states, in the DFT code, 7 runs (127 to 203 atoms): 25 to 39 s each on one H100.", "RPBE stresses of the perfect crystal, for its lattice, in the DFT code (1 atoms): 4 s on 16 vCPUs (AMD EPYC).", "RPBE single point, with a search for lower electronic states, in the DFT code, 7 runs (127 to 203 atoms): 16 to 31 s each on one H100.", "r²SCAN single point, with a search for lower electronic states, in the DFT code (202 atoms): 45 s on one H200.", "PBEsol single point, with a search for lower electronic states, in the DFT code (202 atoms): 24 s on one H200.", "RPBE single point, with a search for lower electronic states, in the DFT code (202 atoms): 27 s on one H200.", "r²SCAN relaxations of forms, paths and saddles in the DFT code, 28 runs (127 to 129 atoms): 35 to 7,001 s each on 8 vCPUs (AMD EPYC, AMD EPYC 9755).", "PBEsol single point, with a search for lower electronic states, in the DFT code, 2 runs (128 atoms): 217 to 271 s each on 16 vCPUs (AMD EPYC).", "RPBE single point, with a search for lower electronic states, in the DFT code, 2 runs (128 atoms): 160 to 407 s each on 16 vCPUs (AMD EPYC, Intel Xeon 6975P-C).", "r²SCAN single point, with a search for lower electronic states, in the DFT code (128 atoms): 387 s on 16 vCPUs (AMD EPYC)."]}